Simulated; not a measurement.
{"series": "TaBr5* + Al* → TaBr4* + AlBr* on Al₃Ta(110)", "what_changes": "the layer that covers the face", "about": "These values are gathered from the members' own records, and the series may have further members that aren't given here. A pair of members is compared in the methods that have both. The methods disagree on it if two put it in opposite orders, each by more than any stated margin, and it's otherwise too close to tell if one is within that margin. Signs are counted likewise. A percentage is null where the mean size is within the margin. Agreement between methods doesn't show that they're right.", "quantities": [{"quantity": "the top above the reactants, in eV", "methods_and_checks": ["Plane-wave PAW DFT. rev-vdW-DF2 made the structures and vibrations, from starts that learned potentials proposed, and r²SCAN+rVV10, optB88-vdW and RPBE are single points on those structures. optB88-vdW is close kin to rev-vdW-DF2, so their agreement shows little. RPBE has no dispersion, so it binds large fragments too weakly, to the slab and to each other. A star marks what is adsorbed. Energies are electronic, with no zero-point energy unless they say so. PET-MAD ran with D3 dispersion. A covered cell keeps its whole layer, and no barrier to getting through that is counted. Against 15 barriers of small molecules on Ru, Rh, Ir and NiAl, derived from measurements (three are those of functionals that match molecular beams, one of them RPBE), the mean absolute error was 0.41 eV (46% of the mean size) in rev-vdW-DF2, 0.50 (55%) in r²SCAN+rVV10, 0.35 (39%) in optB88-vdW and 0.16 (18%) in RPBE. On average rev-vdW-DF2 put the 7 from the gas 0.56 eV (77%) too low, the 5 splittings on the surface 0.29 eV (31%) too low and the 3 recombinations 0.28 eV (22%) too high. In rev-vdW-DF2, 29 differences between them of over 0.2 eV (0.87 on average) were 58% off, and 86% had the right sign. So rev-vdW-DF2 missed our pass mark (0.2 eV and 25%, with differences under 50% off and 85% right in sign). RPBE met it. Trends between faces are barely tested. No measured case had a halogen, a precursor or a large ligand, or was on Mo or a silicide. That check is of clean faces. Among spectators only two values were checked, water's binding among O on Ru and CO's barrier to burning among O on Rh (with 0.44 of a layer, against the measured 0.5), and the mean absolute error was 0.18 eV (20% of the mean size) in rev-vdW-DF2, 0.33 (37%) in r²SCAN+rVV10, 0.18 (21%) in optB88-vdW and 0.27 (30%) in RPBE. These are too few for a pass."], "members": [{"member": "none", "rev-vdW-DF2": 0.57, "r²SCAN+rVV10": 0.79, "optB88-vdW": 0.61, "RPBE": 0.8}, {"member": "Al*, 24 in the cell, or 17.2 a nm²", "note": "Its own record lists doubts.", "rev-vdW-DF2": 0.23, "r²SCAN+rVV10": 0.08, "optB88-vdW": 0.37, "RPBE": 0.38}], "agreement": {"margin": 0.05, "all methods but RPBE": {"on_each_member's_sign": {"agree": 2, "disagree": 0}, "on_each_pair's_order": {"agree": 1, "disagree": 0}}, "all methods": {"on_each_member's_sign": {"agree": 2, "disagree": 0}, "on_each_pair's_order": {"agree": 1, "disagree": 0}}, "r²SCAN+rVV10 against rev-vdW-DF2": {"on_each_member's_sign": {"agree": 2, "disagree": 0}, "on_each_pair's_order": {"agree": 1, "disagree": 0}, "mean_difference": 0.035, "mean_absolute_difference_as_percent_of_the_mean_size": 46.3, "mean_absolute_difference_in_changes_between_members_as_percent_of_their_mean_size": 108.8}, "optB88-vdW against rev-vdW-DF2": {"on_each_member's_sign": {"agree": 2, "disagree": 0}, "on_each_pair's_order": {"agree": 1, "disagree": 0}, "mean_difference": 0.09, "mean_absolute_difference_as_percent_of_the_mean_size": 22.5, "mean_absolute_difference_in_changes_between_members_as_percent_of_their_mean_size": 29.4}, "RPBE against rev-vdW-DF2": {"on_each_member's_sign": {"agree": 2, "disagree": 0}, "on_each_pair's_order": {"agree": 1, "disagree": 0}, "mean_difference": 0.19, "mean_absolute_difference_as_percent_of_the_mean_size": 47.5, "mean_absolute_difference_in_changes_between_members_as_percent_of_their_mean_size": 23.5}}}]}